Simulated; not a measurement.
{"formula": "Ba3Sr5", "space_group": "Cmmm", "property": "orbital make-up of the electronic states", "method": {"name": "r²SCAN, with Löwdin's projections of the states", "program": "our DFT code", "known_error": "In our tests on 61 crystals, our DFT code and VASP agreed within 0.05 eV on a centre and 1 point on a share nine times in ten, but another choice of orbitals often changes a share by 10 to 60% of itself, and typically moves a centre by 0.1 eV, or by 0.3 for an early metal's d and 0.7 for a metal's p."}, "notes": ["Our DFT code projects the states on free atoms' orbitals, made orthogonal by Löwdin's method, and our own script averages over energy, so counts and shares are approximate."], "caution": "Some of these results are doubtful; see the notes after them.", "values": {"filled_shells": null, "shares_at_the_fermi_level_percent": null}, "structure": {"cell": {"a": 10.011, "b": 13.828, "c": 6.871}, "sites": [["Ba", "2a", 0, 0, 0], ["Ba", "4j", 0, 0.2527, 0.5], ["Sr", "2b", 0.5, 0, 0], ["Sr", "4e", 0.25, 0.25, 0], ["Sr", "4h", 0.2478, 0, 0.5]], "relaxed_in": "r²SCAN", "starting_structure": "a calculated one from the Alexandria database"}, "ground_state": {"method": "r²SCAN", "program": "our DFT code", "energy_above_hull_meV_per_atom": 20, "magnetic_order": "antiferromagnetic"}, "notes_on_the_results": {"notes": ["A run for this analysis departs from the ground state's: a moment differs by 0.24 μB. So one of the two isn't converged, or they are in different states. For that reason its figures, which follow, don't count as the crystal's values. Filled states per atom, of the shells that this analysis covers, with their centre, and in brackets their mean energies around the 10% and the 90% mark: Ba 5p, 6.0 electrons at −14.61 eV (−14.66 to −14.57). Energies are from the Fermi level, and states are counted down to −17 eV. A shell may have gaps between its marks, and a little weight in a distant band can pull either one far out.", "A run for this analysis departs from the ground state's: a moment differs by 0.24 μB. So one of the two isn't converged, or they are in different states. For that reason its figures, which follow, don't count as the crystal's values. States at the Fermi level, per eV and per atom of each element: Ba 5d 1.039 and Sr 4d 0.693. So the states there are 42% Ba 5d, 47% Sr 4d and 11% in other orbitals. The d shells of Ba and Sr are wide enough to take in part of their neighbours' states, so their shares can be too high. All the states, of both spins, per eV and atom: 0.924 at the Fermi level. Below it they average 1.342 over 0.3 eV and 0.967 over 1.5 eV, and above it 1.553 and 1.896. Within 1.5 eV of the Fermi level, and averaged over about 0.1 eV, that density is highest (2.37) at +1.20 eV. It is lowest (0.58) at the lower end of that range.", "The remaining notes are on the crystal's structure and ground state.", "Only some starts reach its moments, and DFT often gives such a metal moments that the real one lacks, so this one's may not be real."]}, "run_times": {"this_property": ["Our DFT code, r²SCAN single point with density of states, 8 runs (16 atoms, 8×8×8 k-mesh for the density of states, spin-polarised): from 8.1 min (5×5×5 k-mesh) to 21 min (7×7×7 k-mesh) on 16 vCPUs, summing to 1.7 h.", "Of these, the runs added for the analysis of the shells (methods run: r²SCAN) used 14 vCPU-hours.", "Of these, the runs added for the analysis of the Fermi level (methods run: r²SCAN) used 13 vCPU-hours.", "A calculation may also rest on runs that weren't added for it."]}}